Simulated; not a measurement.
{"material": "monolayer SnSe₂ on Cr(100)", "family": "contacts to monolayer semiconductors", "design": {"channel": "SnSe2", "contact": "Cr", "face": "(100)"}, "system": "monolayer SnSe₂ on Cr(100)", "channel": "SnSe₂", "contact": "Cr", "contact_structure": "bcc", "contact_face": "(100)", "method": "One unstrained sheet on a slab of the contact, relaxed in r²SCAN+rVV10 by our DFT code, with 0.1 eV of Gaussian smearing, from a structure that the learned potential PET-MAD had chosen and relaxed. The free sheet's HSE06 band edges, with spin–orbit shifts from r²SCAN in VASP, are placed by the electrostatic potential at the sheet's innermost atoms. The values are the cells' weighted mean.", "check_against_measurements": {"summary": "Against published spectra of 18 monolayers on clean conductors (such as those of Bruix et al.), hole barriers were 0.20 eV off (root mean square, and 0.64 at worst), and the change from one channel to another 0.13 eV off, while three monolayer transistors' electron barriers (Xing et al. and Liu et al.) were 0.16 to 0.63 eV under the calculated ones. The change from one contact to another is much less sure: in those spectra it was 0.23 eV off, no better than predicting no change (0.20), and in devices, mostly of thicker flakes that were calculated as one sheet, it was 0.34 eV off against 0.42, a gain that rests on one laboratory's series, with only 5 of 14 large calculated changes measured at half their size or more. One more measured contact gave no result, as its relaxation didn't settle. A later comparison, with one spectrum each of MoSSe, WSSe, PtTe₂, phosphorene, arsenene and PbI₂ (such as that of Sakano et al.), was worse: their hole barriers were 0.38 eV off (0.73 for phosphorene), and a change of channel 0.41 eV, against 0.73 for predicting none. Beyond those, only the dichalcogenides of Mo and W, PtSe₂, InSe and GaSe were compared. The other properties, the metallic compounds and most of the other contacts weren't.", "properties": {"electron barrier": {"bar": "missed, with an error of 0.23 eV in a change of contact in spectra, against 0.20 for predicting no change, though it met the bar in devices and, over all the spectra, for a change of channel", "least_change_taken_as_resolved": "0.45 eV"}, "hole barrier": {"bar": "missed, with an error of 0.23 eV in a change of contact in spectra, against 0.20 for predicting no change, though it met the bar in devices and, over all the spectra, for a change of channel", "least_change_taken_as_resolved": "0.45 eV"}}, "failed": {"a barrier's change between two contacts, against spectra": "an error in a change of 0.23 eV, against a bar of 0.40 and 0.20 for predicting no change, though it beat that against devices"}}, "limits": "This is an ideal, clean and static contact to an undoped sheet, unlike a metal that is evaporated straight onto one. The free sheet's edges are moved rigidly, which leaves out the contact's screening of the gap and the mixing of their states. Barriers read from transistors can be far lower. Only pure Fe, Co and Ni have spin, and no charge density wave is looked for, though a contact's free top layer can relax into one. The sheet can shift one thin slab's work function by up to about 0.3 eV.", "caution": "Some of these results are doubtful; see the notes after them.", "definitions": "The electron barrier is the sheet's conduction edge less the Fermi level, and the hole barrier the Fermi level less its valence edge. The spacing is between the two facing planes of atoms. The work of separation parts the two without letting either relax.", "free_sheet": {"structure": "1T", "lattice_A": [3.816, 3.816], "ionisation_energy_eV": 6.482, "electron_affinity_eV": 5.047}, "values": {"electron_barrier_eV": 0.325, "hole_barrier_eV": 1.11, "work_function_of_slab_underside_eV": 4.213, "vacuum_level_change_on_adding_sheet_eV": 1.113, "rigid_work_of_separation_J_per_m2": 6.709, "spacing_between_outer_planes_A": 1.574}, "cells": [{"contact_thickness": "6 planes", "contact_strains": [-0.0066, -0.0441], "area_A2": 37.84, "weight": 0.5, "values": {"electron_barrier_eV": 0.295, "hole_barrier_eV": 1.14, "work_function_of_slab_underside_eV": 4.198, "vacuum_level_change_on_adding_sheet_eV": 1.105, "rigid_work_of_separation_J_per_m2": 6.7, "spacing_between_outer_planes_A": 1.568}, "largest_force_eV_per_A": 0.031, "structure_from_learned_potential": {"cell_A": [[3.816, 0.0, 0.0], [-1.908, 9.915, 0.0], [0.0, 0.0, 27.433]], "symbols": ["Sn", "Se", "Se", "Sn", "Se", "Se", "Sn", "Se", "Se", "Cr", "Cr", "Cr", "Cr", "Cr", "Cr", "Cr", "Cr", "Cr", "Cr", "Cr", "Cr", "Cr", "Cr", "Cr", "Cr", "Cr", "Cr", "Cr", "Cr", "Cr", "Cr", "Cr", "Cr", "Cr", "Cr", "Cr", "Cr", "Cr", "Cr"], "positions_A": [[0.013, 5.968, 18.481], [0.003, 8.133, 20.104], [1.9, 7.924, 15.472], [1.912, 9.394, 18.697], [1.916, 11.478, 20.433], [5.723, 11.556, 15.671], [0.008, 12.468, 18.808], [0.012, 14.833, 20.072], [3.814, 14.224, 15.66], [1.907, 2.184, 14.148], [-0.002, 0.013, 13.974], [1.907, 5.931, 13.964], [-0.002, 3.748, 14.124], [-0.007, 7.938, 13.933], [1.907, 0.008, 12.657], [1.907, 7.93, 12.54], [1.908, 3.968, 12.584], [0.001, 1.978, 12.582], [-0.001, 5.942, 12.651], [0.0, 7.932, 11.158], [1.908, 5.949, 11.158], [1.908, 1.983, 11.158], [0.0, 0.0, 11.158], [0.0, 3.966, 11.158], [0.0, 5.949, 9.758], [1.908, 3.966, 9.758], [1.908, 0.0, 9.758], [1.908, 7.932, 9.758], [0.0, 1.983, 9.758], [0.0, 3.966, 8.217], [1.908, 1.983, 8.217], [0.0, 7.932, 8.217], [1.908, 5.949, 8.217], [0.0, 0.0, 8.217], [0.0, 1.983, 7.0], [1.908, 0.0, 7.0], [0.0, 5.949, 7.0], [1.908, 3.966, 7.0], [1.908, 7.932, 7.0]]}, "structure_after_dft": {"cell_A": [[3.816, 0.0, 0.0], [-1.908, 9.915, 0.0], [0.0, 0.0, 27.433]], "symbols": ["Sn", "Se", "Se", "Sn", "Se", "Se", "Sn", "Se", "Se", "Cr", "Cr", "Cr", "Cr", "Cr", "Cr", "Cr", "Cr", "Cr", "Cr", "Cr", "Cr", "Cr", "Cr", "Cr", "Cr", "Cr", "Cr", "Cr", "Cr", "Cr", "Cr", "Cr", "Cr", "Cr", "Cr", "Cr", "Cr", "Cr", "Cr"], "positions_A": [[0.008, 6.016, 18.405], [0.009, 8.166, 20.062], [1.908, 7.922, 15.456], [1.917, 9.393, 18.615], [1.916, 11.504, 20.319], [5.725, 11.532, 15.65], [0.008, 12.509, 18.691], [0.008, 14.858, 19.998], [3.816, 14.256, 15.651], [1.908, 2.179, 14.104], [-0.001, -0.007, 13.971], [1.909, 5.951, 13.961], [0.001, 3.782, 14.105], [0.0, 7.939, 13.949], [1.908, 0.002, 12.654], [1.908, 7.93, 12.611], [1.908, 3.962, 12.642], [0.0, 1.984, 12.649], [-0.0, 5.944, 12.65], [0.0, 7.932, 11.176], [1.908, 5.949, 11.176], [1.908, 1.983, 11.176], [0.0, 0.0, 11.176], [0.0, 3.966, 11.176], [0.0, 5.949, 9.795], [1.908, 3.966, 9.795], [1.908, 0.0, 9.795], [1.908, 7.932, 9.795], [0.0, 1.983, 9.795], [0.0, 3.966, 8.296], [1.908, 1.983, 8.296], [0.0, 7.932, 8.296], [1.908, 5.949, 8.296], [0.0, 0.0, 8.296], [0.0, 1.983, 7.001], [1.908, 0.0, 7.001], [0.0, 5.949, 7.001], [1.908, 3.966, 7.001], [1.908, 7.932, 7.001]]}}, {"contact_thickness": "7 planes", "contact_strains": [-0.0066, -0.0441], "area_A2": 37.84, "weight": 0.5, "values": {"electron_barrier_eV": 0.355, "hole_barrier_eV": 1.08, "work_function_of_slab_underside_eV": 4.227, "vacuum_level_change_on_adding_sheet_eV": 1.12, "rigid_work_of_separation_J_per_m2": 6.719, "spacing_between_outer_planes_A": 1.581}, "largest_force_eV_per_A": 0.04, "structure_from_learned_potential": {"cell_A": [[3.816, 0.0, 0.0], [-1.908, 9.915, 0.0], [0.0, 0.0, 28.924]], "symbols": ["Sn", "Se", "Se", "Sn", "Se", "Se", "Sn", "Se", "Se", "Cr", "Cr", "Cr", "Cr", "Cr", "Cr", "Cr", "Cr", "Cr", "Cr", "Cr", "Cr", "Cr", "Cr", "Cr", "Cr", "Cr", "Cr", "Cr", "Cr", "Cr", "Cr", "Cr", "Cr", "Cr", "Cr", "Cr", "Cr", "Cr", "Cr", "Cr", "Cr", "Cr", "Cr", "Cr"], "positions_A": [[1.897, 5.391, 20.136], [1.897, 7.45, 21.924], [3.813, 6.285, 17.09], [3.806, 8.467, 20.315], [3.8, 10.811, 21.61], [7.626, 9.92, 16.91], [1.892, 11.808, 19.982], [1.895, 14.019, 21.524], [3.814, 13.534, 17.093], [1.907, 1.99, 15.398], [-0.005, -0.002, 15.374], [1.905, 5.739, 15.57], [-0.002, 4.181, 15.56], [0.001, 7.922, 15.403], [1.908, -0.0, 13.956], [1.908, 7.924, 14.081], [1.91, 3.963, 13.998], [-0.0, 1.99, 14.076], [0.0, 5.953, 13.994], [0.0, 7.932, 12.606], [1.908, 5.949, 12.606], [1.908, 1.983, 12.606], [0.0, 0.0, 12.606], [0.0, 3.966, 12.606], [0.0, 5.949, 11.154], [1.908, 3.966, 11.154], [1.908, 0.0, 11.154], [1.908, 7.932, 11.154], [0.0, 1.983, 11.154], [0.0, 3.966, 9.754], [1.908, 1.983, 9.754], [0.0, 7.932, 9.754], [1.908, 5.949, 9.754], [0.0, 0.0, 9.754], [0.0, 1.983, 8.22], [1.908, 0.0, 8.22], [0.0, 5.949, 8.22], [1.908, 3.966, 8.22], [1.908, 7.932, 8.22], [0.0, 0.0, 7.0], [0.0, 7.932, 7.0], [0.0, 3.966, 7.0], [1.908, 1.983, 7.0], [1.908, 5.949, 7.0]]}, "structure_after_dft": {"cell_A": [[3.816, 0.0, 0.0], [-1.908, 9.915, 0.0], [0.0, 0.0, 28.924]], "symbols": ["Sn", "Se", "Se", "Sn", "Se", "Se", "Sn", "Se", "Se", "Cr", "Cr", "Cr", "Cr", "Cr", "Cr", "Cr", "Cr", "Cr", "Cr", "Cr", "Cr", "Cr", "Cr", "Cr", "Cr", "Cr", "Cr", "Cr", "Cr", "Cr", "Cr", "Cr", "Cr", "Cr", "Cr", "Cr", "Cr", "Cr", "Cr", "Cr", "Cr", "Cr", "Cr", "Cr"], "positions_A": [[1.901, 5.356, 19.982], [1.898, 7.445, 21.745], [3.816, 6.335, 17.108], [3.807, 8.498, 20.161], [3.81, 10.802, 21.529], [7.632, 9.932, 16.954], [1.902, 11.778, 19.872], [1.901, 14.005, 21.398], [3.816, 13.469, 17.135], [1.909, 1.962, 15.408], [-0.001, -0.001, 15.428], [1.908, 5.699, 15.573], [-0.0, 4.185, 15.593], [-0.001, 7.965, 15.421], [1.908, 0.003, 14.014], [1.908, 7.926, 14.081], [1.908, 3.974, 14.032], [-0.0, 1.994, 14.078], [-0.0, 5.944, 14.046], [0.0, 7.932, 12.628], [1.908, 5.949, 12.628], [1.908, 1.983, 12.628], [0.0, 0.0, 12.628], [0.0, 3.966, 12.628], [0.0, 5.949, 11.192], [1.908, 3.966, 11.192], [1.908, 0.0, 11.192], [1.908, 7.932, 11.192], [0.0, 1.983, 11.192], [0.0, 3.966, 9.779], [1.908, 1.983, 9.779], [0.0, 7.932, 9.779], [1.908, 5.949, 9.779], [0.0, 0.0, 9.779], [0.0, 1.983, 8.296], [1.908, 0.0, 8.296], [0.0, 5.949, 8.296], [1.908, 3.966, 8.296], [1.908, 7.932, 8.296], [0.0, 0.0, 6.995], [0.0, 7.932, 6.995], [0.0, 3.966, 6.995], [1.908, 1.983, 6.995], [1.908, 5.949, 6.995]]}}], "notes_on_the_results": {"notes": ["a bond in the sheet has changed by over 10%, so the barriers only say where the free sheet's edges would lie"]}, "run_times": ["starting structure from the learned potential PET-MAD, 2 runs (39 to 44 atoms): 33 to 51 s each on 16 vCPUs (Intel Xeon).", "r²SCAN+rVV10 relaxation in our DFT code, 2 runs (39 to 44 atoms): 144 to 189 s each on 16 vCPUs (AMD EPYC).", "r²SCAN+rVV10 single point in our DFT code, 2 runs (39 to 44 atoms): 127 to 162 s each on 16 vCPUs (AMD EPYC).", "r²SCAN+rVV10 single points on the whole and its two parts in our DFT code, 2 runs (39 to 44 atoms): 125 to 358 s each on 16 vCPUs (AMD EPYC, Intel Xeon)."]}